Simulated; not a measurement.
{"formula": "LaSi2", "space_group": "I4_1/amd", "property": "cell", "units": {"volume": "Å³ per atom", "a": "Å", "c": "Å"}, "notes": ["A calculated cell leaves out zero-point and thermal expansion, unless its method names them.", "The starting structure is a calculated one from the Materials Project, with 6 atoms in the primitive cell.", "A method without structure_from relaxed the crystal itself. Its time sums all of its runs on this crystal, with any search of magnetic orders. A method with structure_from starts from that ground state, whose runs its time leaves out, and so does one with relaxed_again_from, which then relaxes the crystal by its own method. Runs on elements and free atoms, which many crystals share, are mostly left out too. Machines differ, so like runs' times can differ severalfold. K-points are counted before symmetry."], "calculated": {"the local density approximation": [{"method": "LDA", "program": "our DFT code", "values": {"volume": 20.58, "a": 4.237, "c": 13.761}, "vCPU_hours": 0.15, "longest_run": "Our DFT code, LDA single point (12 atoms, 144 k-points, spin-polarised, light settings): 25 s on 4 vCPUs (Intel Xeon)"}], "GGAs": [{"method": "AM05", "program": "VASP 6.6.1", "values": {"volume": 20.93, "a": 4.266, "c": 13.798}}, {"method": "BLYP", "program": "our DFT code", "values": {"volume": 23.3, "a": 4.498, "c": 13.822}, "vCPU_hours": 0.063, "longest_run": "Our DFT code, BLYP single point (6 atoms, 800 k-points): 20 s on 4 vCPUs (Intel Xeon)"}, {"method": "PBE", "program": "VASP 6.6.1", "values": {"volume": 21.76, "a": 4.337, "c": 13.88}}, {"method": "PBE", "program": "our DFT code", "values": {"volume": 21.78, "a": 4.334, "c": 13.91}, "vCPU_hours": 0.11, "longest_run": "Our DFT code, PBE single point with band energies (6 atoms, 400 k-points, bands at 172 k-points): 18 s on 4 vCPUs (Intel Xeon)"}, {"method": "PBEsol", "program": "our DFT code", "values": {"volume": 20.99, "a": 4.264, "c": 13.853}, "vCPU_hours": 0.12, "longest_run": "Our DFT code, PBEsol single point (6 atoms, 800 k-points): 18 s on 4 vCPUs (Intel Xeon)"}, {"method": "PBEsol", "program": "VASP 6.6.1", "values": {"volume": 21.04, "a": 4.277, "c": 13.803}}, {"method": "revPBE", "program": "our DFT code", "values": {"volume": 22.13, "a": 4.365, "c": 13.939}, "vCPU_hours": 0.18, "longest_run": "Our DFT code, revPBE single point (12 atoms, 144 k-points, spin-polarised, light settings): 30 s on 4 vCPUs (Intel Xeon)"}, {"method": "RPBE", "program": "our DFT code", "values": {"volume": 22.26, "a": 4.376, "c": 13.95}, "vCPU_hours": 0.18, "longest_run": "Our DFT code, RPBE single point (12 atoms, 128 k-points, spin-polarised, light settings): 26 s on 4 vCPUs (Intel Xeon)"}], "GGAs with dispersion forces": [{"method": "BEEF-vdW", "program": "VASP 6.6.1", "values": {"volume": 21.67, "a": 4.339, "c": 13.812}}, {"method": "optB86b-vdW", "program": "VASP 6.6.1", "values": {"volume": 21.52, "a": 4.316, "c": 13.86}}, {"method": "optB88-vdW", "program": "VASP 6.6.1", "values": {"volume": 21.97, "a": 4.365, "c": 13.839}}, {"method": "PBE+D3", "program": "our DFT code", "values": {"volume": 20.9, "a": 4.262, "c": 13.804}, "vCPU_hours": 0.13, "longest_run": "Our DFT code, PBE+D3 single point (12 atoms, 144 k-points, spin-polarised, light settings): 17 s on 4 vCPUs (Intel Xeon)"}, {"method": "rev-vdW-DF2", "program": "VASP 6.6.1", "values": {"volume": 21.55, "a": 4.319, "c": 13.862}}, {"method": "revPBE+D3", "program": "our DFT code", "values": {"volume": 20.51, "a": 4.231, "c": 13.746}, "vCPU_hours": 0.15, "longest_run": "Our DFT code, revPBE+D3 relaxation (6 atoms, 800 k-points, 4 steps): 23 s on 4 vCPUs (Intel Xeon)"}, {"method": "rVV10", "program": "VASP 6.6.1", "values": {"volume": 22.25, "a": 4.377, "c": 13.935}}, {"method": "vdW-DF-cx", "program": "VASP 6.6.1", "values": {"volume": 21.25, "a": 4.293, "c": 13.835}}, {"method": "vdW-DF2", "program": "VASP 6.6.1", "values": {"volume": 23.73, "a": 4.531, "c": 13.876}}, {"method": "vdW-DF3-opt2", "program": "VASP 6.6.1", "values": {"volume": 21.46, "a": 4.31, "c": 13.865}}], "meta-GGAs": [{"method": "LAK", "program": "VASP 6.6.1", "values": {"volume": 22.19, "a": 4.422, "c": 13.618}}, {"method": "MS2", "program": "VASP 6.6.1", "values": {"volume": 21.26, "a": 4.338, "c": 13.554}}, {"method": "revTPSS", "program": "VASP 6.6.1", "values": {"volume": 21.18, "a": 4.282, "c": 13.859}}, {"method": "r²SCAN", "program": "our DFT code", "values": {"volume": 21.86, "a": 4.381, "c": 13.667}, "vCPU_hours": 0.12, "longest_run": "Our DFT code, r²SCAN relaxation (6 atoms, 288 k-points, 8 steps): 21 s on 4 vCPUs (Intel Xeon)"}, {"method": "r²SCAN", "program": "VASP 6.6.1", "values": {"volume": 21.86, "a": 4.389, "c": 13.621}}, {"method": "r²SCAN", "program": "ABINIT 10.8.3", "values": {"volume": 21.92, "a": 4.394, "c": 13.626}}, {"method": "r²SCAN+D3", "program": "our DFT code", "values": {"volume": 21.46, "a": 4.346, "c": 13.633}, "vCPU_hours": 0.12, "longest_run": "Our DFT code, r²SCAN+D3 relaxation (6 atoms, 288 k-points, 8 steps): 21 s on 4 vCPUs (Intel Xeon)"}, {"method": "r²SCAN+D4", "program": "our DFT code", "values": {"volume": 21.61, "a": 4.359, "c": 13.65}, "vCPU_hours": 0.079, "longest_run": "Our DFT code, r²SCAN+D4 relaxation (6 atoms, 288 k-points, 8 steps): 9 s on 4 vCPUs (AMD EPYC)"}, {"method": "r²SCAN+rVV10", "program": "our DFT code", "values": {"volume": 21.65, "a": 4.36, "c": 13.666}, "vCPU_hours": 0.13, "longest_run": "Our DFT code, r²SCAN+rVV10 single point (6 atoms, 243 k-points, spin-polarised, light settings): 15 s on 4 vCPUs (Intel Xeon)"}, {"method": "SCAN", "program": "VASP 6.6.1", "values": {"volume": 21.69, "a": 4.383, "c": 13.549}}], "hybrid functionals": [{"method": "B3LYP", "program": "our DFT code", "values": {"volume": 22.75, "a": 4.484, "c": 13.577}, "vCPU_hours": 3.0, "longest_run": "Our DFT code, B3LYP relaxation (6 atoms, 147 k-points, 5 steps): 11 min on 16 vCPUs (Intel Xeon)"}, {"method": "HSE06", "program": "our DFT code", "values": {"volume": 21.72, "a": 4.398, "c": 13.477}, "vCPU_hours": 1.7, "longest_run": "Our DFT code, HSE06 relaxation (6 atoms, 147 k-points, 5 steps): 5.9 min on 16 vCPUs (AMD EPYC)"}, {"method": "HSE06", "program": "VASP 6.6.1", "values": {"volume": 21.29, "a": 4.271, "c": 14.006}}, {"method": "HSE06+D3", "program": "our DFT code", "values": {"volume": 20.65, "a": 4.314, "c": 13.311}, "vCPU_hours": 4.0, "longest_run": "Our DFT code, HSE06+D3 relaxation (6 atoms, 147 k-points, 5 steps): 15 min on 16 vCPUs (AMD EPYC)"}, {"method": "HSEsol", "program": "our DFT code", "values": {"volume": 21.27, "a": 4.362, "c": 13.415}, "vCPU_hours": 2.0, "longest_run": "Our DFT code, HSEsol relaxation (6 atoms, 147 k-points, 5 steps): 7.2 min on 16 vCPUs (Intel Xeon)"}, {"method": "PBE0", "program": "our DFT code", "values": {"volume": 21.68, "a": 4.398, "c": 13.453}, "vCPU_hours": 1.1, "longest_run": "Our DFT code, PBE0 relaxation (6 atoms, 147 k-points, 5 steps): 3.8 min on 16 vCPUs (Intel Xeon)"}, {"method": "r²SCAN0", "program": "our DFT code", "values": {"volume": 21.8, "a": 4.41, "c": 13.451}, "vCPU_hours": 1.1, "longest_run": "Our DFT code, r²SCAN0 relaxation (6 atoms, 147 k-points, 5 steps): 3.8 min on 16 vCPUs (Intel Xeon)"}, {"method": "r²SCANh", "program": "our DFT code", "values": {"volume": 21.91, "a": 4.415, "c": 13.488}, "vCPU_hours": 0.53, "longest_run": "Our DFT code, r²SCANh relaxation (6 atoms, 147 k-points, 5 steps): 92 s on 16 vCPUs (AMD EPYC)"}]}, "without_a_value": [{"methods": ["r²SCAN-L in VASP"], "why": "Our set-up doesn't run it."}, {"methods": ["OFR2 in VASP"], "why": "Our set-up doesn't run it."}]}